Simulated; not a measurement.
{"formula": "AlCrW2O8", "space_group": "P2/c", "property": "effective masses", "method": {"name": "r²SCAN+U without spin–orbit coupling or phonons, as the bare bands' conductivity masses, averaged over each edge's carriers at 300 K", "program": "The DFT code and BoltzTraP2 26.3.1"}, "notes": ["A carrier's mass is the harmonic mean over directions.", "The distance to the next band is the least at one k-point, among the states within 0.1 eV of the edge.", "The masses are averaged over magnetic domains.", "Spin–orbit coupling on its heavy atoms can change the masses markedly.", "The moments are held in their order, which a real crystal may have lost at 300 K. Another order, even of nearly the same energy, can halve or double a heavy mass.", "These masses can depend strongly on the U, and with the same U two codes differed by a quarter in one of our tests. Real carriers in such a crystal may hop as small polarons, which are left out.", "The remaining notes are on the crystal's structure and ground state.", "The gap in r²SCAN+U may be too narrow, but a U on Mo or W can also open a gap in a crystal that is really a metal.", "The magnetic orders were compared without spin–orbit coupling, which is strong on W, and can change which is lowest.", "r²SCAN+U can choose the wrong magnetic order, or give one to a crystal that really has none."], "caution": "Some of these results are doubtful; see the notes after them.", "structure": {"cell": {"a": 4.989, "b": 5.464, "c": 10.265, "beta": 118.2}, "sites": [["Al", "2e", 0, 0.15, 0.25], ["Cr", "2f", 0.5, 0.8594, 0.25], ["W", "4g", 0.2602, 0.338, 0.0032], ["O", "4g", 0.2025, 0.384, 0.6101], ["O", "4g", 0.2095, 0.1169, 0.138], ["O", "4g", 0.2688, 0.1227, 0.8643], ["O", "4g", 0.2951, 0.3716, 0.3778]], "relaxed_in": "r²SCAN+U (U = 1 eV on Cr and 3 eV on W)", "starting_structure": "a calculated one from the Materials Project"}, "values": {"electron_mass_mₑ": 3.2, "electron_masses_by_direction_mₑ": {"at 7° from c": 1.5, "along b": 4.7, "at 7° from the normal to the bc plane": 15}, "electron_density_of_states_mass_mₑ": 5.5, "effective_density_of_conduction_states_at_300_K_per_cm3": 3.2e+20, "distance_to_the_next_conduction_band_of_its_spin_eV": 0.13, "hole_mass_mₑ": 16, "hole_masses_by_direction_mₑ": {"at 21° from the normal to the bc plane": 10, "along b": 19, "at 2° from [10−1]": 28}, "hole_density_of_states_mass_mₑ": 9.4, "effective_density_of_valence_states_at_300_K_per_cm3": 7.2e+20, "distance_to_the_next_valence_band_of_its_spin_eV": 0.01}, "ground_state": {"method": "r²SCAN+U", "program": "dft", "energy_above_hull_meV_per_atom": 48, "magnetic_order": "antiferromagnetic"}, "notes_on_the_results": {"notes": ["The magnetic cell is twice as large as the crystal's primitive cell. That folds the bands, so the next band can be the same one, brought from another wavevector.", "The remaining notes are on the crystal's structure and ground state.", "A U works against bonds between atoms of Mo or W, and favours moments in their place: in our tests with r²SCAN, it removed the pairs of MoO₂'s measured structure, and took the real La₂Mo₂O₇ from 9 to 67 meV per atom above the hull. Here such atoms have moments and lie near enough to bond, so those moments, the structure and any gap may be false, and the crystal may seem more stable than it is."], "on_the_method": {"known_error": "We have no test on magnets or on bands as narrow as its electrons' and holes', whose masses depend strongly on the functional and the U, and whose real carriers often hop as small polarons."}}, "run_times": {"this_property": ["r²SCAN+U single point with band energies, 6 runs (48 atoms, 80 k-points, spin-polarised): from 87 s (bands at 1 k-point) to 8.8 min (bands at 320 k-points) on 16 vCPUs (AMD EPYC), summing to 36 min.", "BoltzTraP2, band interpolation and Boltzmann transport (48 atoms, 14 bands, 595 irreducible k-points): 9 s on 4 vCPUs (Intel Xeon).", "Together these used 9.6 vCPU-hours."]}}